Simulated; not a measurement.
{"formula": "Sc2MgHfP4", "space_group": "P2/m", "property": "relaxed structure and formation energy", "method": {"name": "r²SCAN", "program": "dft", "known_error": "On compounds other than oxides and halides in our tests, it missed measured formation enthalpies by 0.06 eV per atom and volumes by 1.6% on average. Its competing phases and elements may have used any of our builds. Put on one zero, their energies agreed within 0.13 meV per atom in nine of ten, but about one magnetic run in fifty ended in another state."}, "notes": ["A learned potential took the relaxation's first steps, and DFT finished it. No distortion of lower symmetry was looked for, except any that an order of spins or orbitals brings, so the crystal may be unstable against one.", "The values with spin–orbit coupling rest on a further run, with no atom moved. All the others leave it out.", "The hull is built from a list of measured and predicted phases of these elements, in the same method. Most of those were relaxed by a learned potential and then loosely by DFT, which in a few left the potential's cell as it was.", "In our tests the cohesive energies of 22 transition metals missed by 0.4 eV per atom on average, and a compound carries its elements' errors in proportion.", "The states at the Fermi level are averaged over about 0.1 eV.", "A label such as Sc1 counts that element's sites, in the structure's order.", "Our list of phases has no other structure of this formula, so none was compared."], "structure": {"cell": {"a": 6.491, "b": 3.748, "c": 6.517, "beta": 109.49}, "sites": [["Sc", "1a", 0, 0, 0], ["Sc", "1f", 0, 0.5, 0.5], ["Mg", "1e", 0.5, 0.5, 0], ["Hf", "1g", 0.5, 0, 0.5], ["P", "2m", 0.2513, 0, 0.7464], ["P", "2n", 0.2517, 0.5, 0.2543]], "relaxed_in": "r²SCAN", "before_relaxation": {"source": "a calculated one from the Alexandria database", "space_group": "P2/m", "cell": {"a": 6.488, "b": 3.751, "c": 6.522, "beta": 109.54}, "sites": [["Sc", "1a", 0, 0, 0], ["Sc", "1f", 0, 0.5, 0.5], ["Mg", "1e", 0.5, 0.5, 0], ["Hf", "1g", 0.5, 0, 0.5], ["P", "2m", 0.251, 0, 0.7466], ["P", "2n", 0.2512, 0.5, 0.254]]}}, "values": {"formation_energy_eV_per_atom": -1.36, "energy_above_hull_meV_per_atom": 44, "cohesive_energy_eV_per_atom": 5.07, "band_gap_eV": 0.0, "states_at_fermi_level_per_eV_per_atom": 0.11, "unenhanced_sommerfeld_coefficient_mJ_per_K2_per_mol_of_atoms": 0.27, "density_g_per_cm3": 4.63, "volume_Å3_per_atom": 18.69, "magnetic_order": "none", "formation_energy_with_spin_orbit_eV_per_atom": -1.359, "band_gap_with_spin_orbit_eV": 0.0, "states_at_fermi_level_with_spin_orbit_per_eV_per_atom": 0.11, "dimensions_of_bonding": 3, "is_polar": false, "nearest_neighbours_Å": {"Hf–P": 2.63, "Sc–P": 2.64, "Mg–P": 2.66}, "neighbours": {"Sc1": "6 P (4 at 2.67 and 2 at 2.68 Å) [ScP₆ octahedron]", "Sc2": "6 P (2 at 2.64 and 4 at 2.65 Å) [ScP₆ octahedron]", "Mg": "6 P (4 at 2.66 and 2 at 2.67 Å) [MgP₆ octahedron]", "Hf": "6 P (2 at 2.63 and 4 at 2.64 Å) [HfP₆ octahedron]", "P1": "1 Hf at 2.63 Å, 3 Sc (2 at 2.65 and 1 at 2.68 Å) and 2 Mg at 2.66 Å", "P2": "2 Hf at 2.64 Å, 3 Sc (1 at 2.64 and 2 at 2.67 Å) and 1 Mg at 2.67 Å"}, "shortest_distances_of_other_pairs_Å": {"Sc–Mg": 3.75, "Sc–Hf": 3.75, "Sc–Sc": 3.75, "Mg–Mg": 3.75, "Hf–Hf": 3.75, "Mg–Hf": 3.76}, "lowest_mixture_of_other_formulas": [{"formula": "Sc2HfP3", "space_group": "C2/m", "share_of_atoms": 0.75, "formation_energy_eV_per_atom": -1.633, "structure_is_from": "Alexandria"}, {"formula": "Mg3P2", "space_group": "Ia-3", "share_of_atoms": 0.188, "formation_energy_eV_per_atom": -0.824, "structure_is_from": "the Materials Project"}, {"formula": "MgP4", "space_group": "P2_1/c", "share_of_atoms": 0.062, "formation_energy_eV_per_atom": -0.399, "structure_is_from": "the Materials Project"}], "energy_above_that_mixture_meV_per_atom": 44}, "notes_on_the_results": {"notes": ["Through its 6 P, Sc1 shares edges with 6 Sc, 4 Mg and 2 Hf, and corners with 6 Hf. Through its 6 P, Sc2 shares edges with 6 Sc, 2 Mg and 4 Hf, and corners with 6 Mg. Through its 6 P, Mg shares edges with 6 Sc, 2 Mg and 4 Hf, and corners with 6 Sc. Through its 6 P, Hf shares edges with 6 Sc, 4 Mg and 2 Hf, and corners with 6 Sc.", "The formation energy is relative to hcp Sc (ferromagnetic in r²SCAN, unlike the real metal; the moments lower that metal by about 40 meV per Sc atom), hcp Mg, hcp Hf and black P (measured enthalpies usually start from red P or else from white P, which lies higher).", "No lower state came from starting with parallel spins.", "Its electrons could fill whole bands, but these overlap the next by at least 1.11 eV."]}, "run_times": {"relaxation_and_ground_state": ["The learned potential PET-MAD, first guess at the structure, which DFT may not use (8 atoms): 14 s on 4 vCPUs (AMD EPYC).", "r²SCAN single point, 4 runs (8 atoms): from 12 s (240 k-points, light settings) to 19 s (240 k-points, spin-polarised, light settings) on 4 vCPUs (AMD EPYC), summing to 61 s.", "r²SCAN single point (8 atoms, 616 k-points): 10 s on 16 vCPUs (AMD EPYC).", "r²SCAN relaxation (8 atoms, 250 k-points, 5 steps): 11 s on 16 vCPUs (AMD EPYC).", "r²SCAN single point with band energies (8 atoms, 288 k-points, bands at 414 k-points): 10 s on 16 vCPUs (AMD EPYC).", "r²SCAN single point with density of states (8 atoms, 128 k-points, 1,024-point k-mesh for the density of states): 9 s on 16 vCPUs (AMD EPYC).", "r²SCAN+SOC single point with density of states (8 atoms, 128 k-points, 1,024-point k-mesh for the density of states): 28 s on 16 vCPUs (AMD EPYC).", "Together these used 23 vCPU-minutes."]}}